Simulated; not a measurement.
{"material": "amorphous Hf₆₃Al₃₇ oxynitride with 13% N", "family": "amorphous high-κ oxides", "design": {"base": "Al", "second": "Hf", "second_percent": 63, "third": null, "third_percent": 0, "fourth": null, "fourth_percent": 0, "nitrogen": 13}, "nominal_atomic_percent": {"Al": 13.68, "Hf": 23.3, "N": 8.19, "O": 54.83}, "method": "One cell of this glass, which learned potentials quenched from the melt and DFT then relaxed. One cell's values scatter about the glass's. Springs kept the hot anions from pairing. So fast a quench leaves more disorder than a real glass has, and the composition may really crystallise or unmix. VASP then calculated the cells in r²SCAN+rVV10 at one k-point, without spin. A cell counts as relaxed if no force is over 0.15 eV/Å. A learned potential proposes how the ions follow a strain or a field, and directions in which it slides are pinned. That can leave one cell's modulus a fifth too high. The moduli are Voigt's averages, an upper bound. Neighbours are counted within 1.32 times the cation's usual distance to its three nearest anions, and their means are over the cations. The mean bond length averages each kind of bond's median. The formation energy is from the elements' crystals and molecules, whose runs had their own cutoff and k-meshes, with no correction. The electrons' responses are plain r²SCAN's. The spectrum is of independent electrons on a finer mesh, with the empty bands raised by HSE06's shift. Tauc's line is fitted where α is 30,000 to 200,000 per cm, and no gap is given where it ends well below the cells' lowest transitions. The index is at 633 nm, from ε∞ in a finite field, with that spectrum's dispersion.", "check_against_measurements": {"summary": "Against measurements on dense films and bulk glasses of oxides and oxynitrides, this method's mean error, and its root-mean-square error in a change, were: density 1% low and 5% (45 cases); Young's modulus 18% low and 21% (29 cases); index 1% high and 3% (34 cases); dielectric constant κ 3% low and 37% (76 cases); Tauc gap 13% low and 23% (31 cases, and 1 with no value). Over amorphous materials of all sorts, they were 1% high and 2% for 50 bond lengths, and 1% high and 13% for 53 coordination numbers. No formation energy or thermal conductivity was compared.", "properties": {"density": {"bar": "met", "least_change_taken_as_resolved": "12%"}, "Young's modulus": {"bar": "missed, with an error in a change of 21% (23% among films), against a bar of 11% and 64% for predicting no change", "least_change_taken_as_resolved": "26%"}, "refractive index": {"bar": "missed, with an error in a change of 4.1% among films, against a bar of 3.5% and 19% for predicting no change", "least_change_taken_as_resolved": "7%"}, "dielectric constant κ": {"bar": "missed, with an error in a change of 37% (45% among films), against a bar of 15% and 90% for predicting no change", "least_change_taken_as_resolved": "57%"}, "Tauc gap": {"bar": "missed, with an error in a change of 23%, against a bar of 9% and 39% for predicting no change", "least_change_taken_as_resolved": "26%"}, "mean bond length": {"bar": "missed, with an error in a change of 2.7% among films, against a bar of 2% and 22% for predicting no change", "least_change_taken_as_resolved": "4%"}, "mean coordination number": {"bar": "missed, with an error in a change of 13% (15% among films), against a bar of 10% and 69% for predicting no change", "least_change_taken_as_resolved": "17%"}}}, "atoms_in_the_cell": {"Al": 14, "Hf": 23, "N": 8, "O": 55}, "density_g_per_cm3": 7.786, "youngs_modulus_gpa": 172.49, "mean_coordination": 5.649, "mean_bond_length_angstrom": 2.035, "formation_energy_ev_per_atom": -3.27, "static_dielectric_constant": 16.66, "refractive_index": 2.072, "tauc_gap_ev": 4.266, "bulk_modulus_gpa": 150.357, "shear_modulus_gpa": 65.896, "electronic_dielectric_constant": 4.152, "hse06_gap_between_levels_at_gamma_ev": 4.373, "failures": [], "structure_from_the_learned_potential": {"cubic_cell_side_angstrom": 10.552, "positions_angstrom": {"Al": [[10.178, 1.664, 8.129], [7.058, 5.709, 1.002], [3.405, 4.828, 2.264], [8.032, 6.729, 8.645], [4.415, 6.486, 7.671], [4.495, 5.455, 4.642], [10.341, 9.885, 1.975], [3.98, 10.127, 1.633], [3.107, 8.722, 9.851], [1.809, 1.077, 0.738], [5.141, 7.551, 2.299], [9.671, 2.374, 1.934], [8.511, 3.823, 9.944], [6.036, 9.004, 7.829]], "Hf": [[1.229, 3.785, 10.114], [2.309, 7.95, 3.889], [0.753, 5.09, 4.083], [7.757, 4.208, 4.156], [8.641, 9.808, 6.27], [4.514, 4.044, 9.892], [3.611, 2.015, 3.795], [7.099, 1.311, 9.04], [1.862, 10.012, 6.898], [2.841, 3.442, 6.556], [10.055, 7.199, 6.277], [8.282, 7.502, 3.188], [6.393, 9.225, 0.125], [4.983, 8.933, 4.984], [6.141, 4.036, 7.105], [6.463, 1.467, 5.269], [3.887, 1.051, 8.859], [1.401, 6.588, 8.778], [6.228, 2.38, 1.576], [0.602, 7.038, 1.439], [9.715, 9.739, 9.343], [9.553, 4.214, 6.946], [10.425, 1.474, 4.715]], "N": [[5.67, 10.31, 9.045], [2.019, 6.2, 2.584], [8.735, 0.532, 8.09], [8.881, 8.24, 4.961], [10.063, 3.304, 8.989], [6.78, 2.585, 3.51], [9.037, 8.283, 7.947], [8.215, 2.663, 0.821]], "O": [[8.215, 5.646, 10.179], [2.796, 0.79, 2.29], [9.93, 0.798, 2.817], [3.965, 7.133, 4.742], [4.415, 8.445, 0.616], [2.499, 2.171, 9.962], [9.271, 8.502, 1.707], [3.251, 9.669, 8.297], [1.162, 8.069, 7.341], [2.697, 1.409, 7.164], [3.077, 10.417, 0.058], [2.195, 4.636, 8.482], [5.259, 2.113, 10.193], [8.075, 10.246, 10.437], [1.061, 6.882, 5.024], [1.383, 8.107, 10.221], [5.085, 7.898, 6.869], [4.042, 5.208, 6.465], [0.134, 10.282, 5.729], [6.656, 7.426, 1.244], [3.356, 7.137, 8.898], [5.991, 4.372, 0.693], [0.673, 0.276, 8.464], [7.615, 5.574, 2.671], [9.988, 6.234, 2.843], [7.792, 5.473, 7.424], [0.318, 0.031, 0.469], [4.004, 8.858, 2.941], [1.06, 4.338, 5.997], [4.937, 0.427, 4.385], [2.909, 9.405, 5.291], [9.847, 3.321, 3.545], [10.24, 2.316, 6.52], [7.825, 3.306, 6.026], [9.428, 5.393, 5.225], [6.313, 8.113, 3.654], [4.293, 3.117, 8.086], [1.823, 2.008, 4.681], [0.741, 2.605, 1.213], [4.275, 3.1, 2.251], [2.996, 4.36, 4.081], [7.255, 3.351, 8.793], [1.108, 8.849, 2.534], [6.175, 5.058, 5.117], [4.604, 2.813, 5.467], [3.027, 4.658, 0.52], [0.525, 5.674, 10.478], [6.544, 9.798, 6.245], [10.266, 5.886, 7.858], [5.682, 0.192, 1.462], [8.375, 0.817, 5.039], [5.405, 5.379, 8.638], [6.694, 7.868, 9.066], [6.19, 1.751, 7.251], [4.771, 5.869, 2.707]]}}, "structure_relaxed_by_dft": {"cubic_cell_side_angstrom": 10.53, "positions_angstrom": {"Al": [[10.178, 1.652, 8.1], [7.03, 5.694, 0.993], [3.391, 4.826, 2.257], [8.008, 6.711, 8.621], [4.408, 6.478, 7.659], [4.489, 5.445, 4.631], [10.328, 9.863, 1.962], [3.967, 10.105, 1.631], [3.1, 8.702, 9.827], [1.825, 1.088, 0.736], [5.127, 7.533, 2.302], [9.642, 2.358, 1.927], [8.494, 3.828, 9.918], [6.053, 8.977, 7.816]], "Hf": [[1.227, 3.778, 10.1], [2.303, 7.942, 3.892], [0.752, 5.081, 4.072], [7.745, 4.193, 4.15], [8.641, 9.793, 6.255], [4.478, 4.028, 9.867], [3.63, 2.018, 3.796], [7.112, 1.312, 9.048], [1.866, 9.987, 6.888], [2.817, 3.433, 6.534], [10.008, 7.159, 6.25], [8.264, 7.478, 3.161], [6.384, 9.21, 0.142], [4.982, 8.917, 4.976], [6.091, 4.018, 7.083], [6.462, 1.461, 5.29], [3.915, 1.052, 8.821], [1.381, 6.572, 8.757], [6.208, 2.38, 1.576], [0.587, 7.028, 1.435], [9.705, 9.708, 9.335], [9.502, 4.193, 6.947], [10.418, 1.475, 4.699]], "N": [[5.679, 10.282, 9.03], [2.009, 6.183, 2.592], [8.736, 0.525, 8.065], [8.859, 8.218, 4.933], [10.041, 3.284, 8.971], [6.756, 2.565, 3.504], [8.995, 8.27, 7.915], [8.195, 2.662, 0.808]], "O": [[8.194, 5.64, 10.156], [2.797, 0.797, 2.291], [9.901, 0.788, 2.808], [3.957, 7.119, 4.732], [4.402, 8.421, 0.614], [2.534, 2.192, 9.951], [9.266, 8.475, 1.667], [3.265, 9.64, 8.272], [1.142, 8.048, 7.323], [2.685, 1.403, 7.145], [3.073, 10.4, 0.053], [2.187, 4.616, 8.465], [5.266, 2.108, 10.151], [8.065, 10.239, 10.422], [1.046, 6.87, 5.011], [1.362, 8.103, 10.191], [5.099, 7.876, 6.853], [4.028, 5.201, 6.454], [0.148, 10.262, 5.711], [6.648, 7.411, 1.248], [3.339, 7.118, 8.882], [5.964, 4.364, 0.682], [0.686, 0.264, 8.45], [7.589, 5.545, 2.659], [9.955, 6.213, 2.838], [7.768, 5.469, 7.389], [0.33, 0.049, 0.466], [3.995, 8.843, 2.934], [1.04, 4.342, 5.99], [4.929, 0.431, 4.385], [2.907, 9.389, 5.279], [9.821, 3.309, 3.534], [10.219, 2.315, 6.497], [7.771, 3.268, 6.013], [9.392, 5.363, 5.21], [6.299, 8.098, 3.645], [4.269, 3.112, 8.058], [1.845, 2.027, 4.69], [0.743, 2.602, 1.215], [4.253, 3.1, 2.224], [2.999, 4.34, 4.081], [7.255, 3.35, 8.755], [1.111, 8.832, 2.528], [6.161, 5.047, 5.109], [4.62, 2.825, 5.47], [3.004, 4.673, 0.521], [0.519, 5.657, 10.465], [6.543, 9.789, 6.227], [10.226, 5.866, 7.852], [5.667, 0.201, 1.459], [8.378, 0.832, 5.037], [5.382, 5.363, 8.626], [6.674, 7.841, 9.068], [6.137, 1.73, 7.275], [4.764, 5.851, 2.71]]}}, "run_times": ["melt and quench on the learned potential PET-MAD-S 1.6 (with VASP's single points, to correct its pressure), 6 runs (100 to 103 atoms): 4,735 to 9,367 s each on 4 vCPUs (AMD EPYC).", "r²SCAN+rVV10 relaxation in VASP, 6 runs (100 to 103 atoms): 244 to 1,607 s each on 16 vCPUs (AMD EPYC, Intel Xeon).", "r²SCAN response to a field in VASP, 4 runs (100 atoms): 618 to 1,682 s each on 16 vCPUs (AMD EPYC, Intel Xeon).", "r²SCAN+rVV10 force constants in VASP, 4 runs (100 atoms): 414 to 714 s each on 16 vCPUs (AMD EPYC, Intel Xeon).", "r²SCAN+rVV10 elastic constants in VASP, 6 runs (100 to 103 atoms): 809 to 2,426 s each on 16 vCPUs (AMD EPYC, Intel Xeon).", "HSE06 levels in VASP, 4 runs (100 atoms): 218 to 279 s each on 16 vCPUs (AMD EPYC, Intel Xeon).", "r²SCAN optical spectrum in VASP, 4 runs (100 atoms): 541 to 818 s each on 16 vCPUs (AMD EPYC, Intel Xeon)."]}